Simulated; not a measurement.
{"title": "Diffusion of Mn through Mo₃Si, as an interstitial", "series": ["Guests in Mo₃Si, between the sites", "Mn in silicides, between the sites"], "method": "Plane-wave PAW DFT in our DFT code, in a neutral periodic cell of the ideal crystal, of fixed size, at 0 K, with no zero-point energy or spin–orbit coupling. The learned potential PET-MAD-S 1.6 proposed starting structures, and gives none of the values. r²SCAN relaxed them with quicker settings: a 2×2×2 k-mesh, a smearing of 0.2 eV, coarser grids, larger cores for a host's late metals, and plane waves that fade out around 390 eV. r²SCAN's energies are single points at those structures, on a 5×5×5 mesh (interpolated from a coarser one) with that cutoff at 510 eV and a search for lower electronic and magnetic states, and are extrapolated from a smearing of 0.1 eV to none. PBEsol, RPBE and optB86b-vdW gave single points on the coarse mesh, with spin only where r²SCAN has moments and with those structures stretched to each one's own lattice, and take r²SCAN's correction for the mesh.", "search": "The potential found 7 forms and tried 14 paths between them. r²SCAN then made 9 relaxations, screened the saddles that could matter by single points, and made 2 climbing-image elastic bands, from bent starts. No saddle's vibrations were calculated. The search lets the guest push out a host atom that stays near, but adds no other defect to the ideal crystal. This is diffusion through the perfect lattice, while in a real film grain boundaries are often much faster.", "definitions": "The migration barrier is the highest saddle of the lowest path found on which the guest can travel without end, over the defect's lowest form. The highest saddle over the guest's own element is the solution energy plus the barrier. The guest comes from face-centred cubic Mn (not the measured α phase), begun antiferromagnetic, whose atoms' moments, in μB, are 3.7 in r²SCAN, 0.8 in PBEsol, 2.1 in RPBE and 1.3 in optB86b-vdW. A relaxation volume is by how much the defect would swell a free crystal, and directions are on the conventional cell's three axes.", "known_errors": "Interstitials' barriers in compounds haven't been checked against measurements. In tests, a final mesh 1.6 times as dense moved 9 barriers by 0.01 eV on average (0.4% of their size, and 0.03 eV at most), and 21 vacancies' formation energies by 0.03 eV on average (1.4% of their size, and 0.13 eV at most). Cells of twice the size moved 14 barriers by 0.09 eV on average (3.0% of their size, and 0.39 eV at most), and 12 vacancies' formation energies by 0.07 eV on average (2.3% of their size, and 0.29 eV at most). VASP in our DFT code's place moved 7 barriers by 0.01 eV on average (0.3% of their size, and 0.02 eV at most), and 4 vacancies' formation energies by 0.01 eV on average (0.3% of their size, and 0.02 eV at most). The search can miss a lower path or form. Of 53 routes that a test searched again, twice as hard and with other potentials, 4 ended with a saddle or a resting form over 0.1 eV lower, and 2 with one that much higher, by up to 23% of the barrier. ", "host": {"name": "Mo₃Si", "structure": "Cr₃Si type (A15)", "space_group": "Pm-3n (223)", "r²SCAN lattice constants, Å": [4.884, 4.884, 4.884], "r²SCAN bulk modulus, GPa": 264, "supercell": "128 sites, at least 13.81 Å from their images", "formation energy, eV per atom": {"r²SCAN": -0.33, "PBEsol": -0.37, "RPBE": -0.31, "optB86b-vdW": -0.31}, "r²SCAN mean Bader charges, e": {"Mo": 0.2, "Si": -0.62}, "r²SCAN chemical potentials, in eV from the pure elements'": {"Mo-rich": {"Mo": 0.0, "Si": -1.32}, "Si-rich": {"Mo": -0.44, "Si": 0.0}}}, "values": {"migration barrier, eV": {"r²SCAN": 0.95, "PBEsol": 0.95, "RPBE": 0.91, "optB86b-vdW": 0.94}, "solution energy, eV": {"r²SCAN": 5.51, "PBEsol": 5.0, "RPBE": 4.8, "optB86b-vdW": 4.77}, "highest saddle over the guest's own element, eV": {"r²SCAN": 6.46, "PBEsol": 5.96, "RPBE": 5.72, "optB86b-vdW": 5.71}, "directions": "That barrier is for travel in all three dimensions.", "agreement": "r²SCAN, PBEsol, RPBE and optB86b-vdW put the migration barrier from 0.91 to 0.95 eV, a spread of 4% of r²SCAN's value."}, "rates": {"about": "Each is log₁₀ of a rate in s⁻¹, as ν exp(−E/kT) with that functional's energy. ν is 3.8 THz, the frequency in a sine-shaped well of the limiting hop's r²SCAN height, length and mass. That leaves out the entropy and the number of equivalent hops, which can add two or more decades, and an error of 0.1 eV is 0.75 decades at 400 °C.", "one interstitial's passages over the highest saddle": {"100 °C": {"r²SCAN": -0.2, "PBEsol": -0.3, "RPBE": 0.2, "optB86b-vdW": -0.1}, "400 °C": {"r²SCAN": 5.5, "PBEsol": 5.4, "RPBE": 5.7, "optB86b-vdW": 5.6}, "800 °C": {"r²SCAN": 8.1, "PBEsol": 8.1, "RPBE": 8.3, "optB86b-vdW": 8.2}}}, "the lowest form, in r²SCAN": {"form": "The guest lies off the sites, 1.72 Å from the nearest.", "guest's nearest atoms' distances, Å": {"Mo": [2.18, 2.18, 2.18], "Si": [2.27, 2.27]}, "guest's Bader charge, e": -0.37, "guest's Bader volume, Å³": 11.0, "guest's moment, μB": 0.0, "relaxation volume, Å³": 17.3, "atoms around the guest (x y z from it, Å)": "Mo -1.54 -1.54 0.00; Mo 1.54 0.00 1.54; Mo 0.00 1.54 -1.54; Si 1.32 -1.31 -1.32; Si -1.31 1.32 1.32; Mo -1.21 -1.21 2.41; Mo -1.21 -1.21 -2.42; Mo 1.21 -2.41 1.22; Mo -2.41 1.21 -1.22; Mo 1.22 2.42 1.21; Mo 2.42 1.22 -1.21"}, "the highest saddle, in r²SCAN": {"on a hop in which": "the guest moves 2.44 Å", "guest's nearest atoms' distances, Å": {"Mo": [2.06, 2.26, 2.26], "Si": [2.11]}, "guest's Bader charge, e": -0.45, "guest's Bader volume, Å³": 11.3, "guest's moment, μB": 1.07, "relaxation volume, Å³": 18.8, "guest's moment in the other methods, μB": {"PBEsol": 0.0, "RPBE": 0.0, "optB86b-vdW": 0.0}, "atoms around the guest (x y z from it, Å)": "Mo -0.05 2.06 0.00; Si -1.69 -1.28 0.00; Mo 1.42 -1.19 -1.29; Mo 1.42 -1.19 1.29; Mo -1.25 0.21 -2.40; Mo -1.25 0.21 2.40; Mo 2.40 1.45 0.00; Mo -2.47 1.43 0.00; Si 1.19 1.43 -2.42; Si 1.19 1.43 2.42; Mo -0.02 -3.50 0.00"}, "path": {"about": "Energies here are r²SCAN's with the quicker settings, over form A, which is the lowest with the final ones. These hops can be repeated without end, and each round advances the guest by 2.44 Å along [0 0 1] on average.", "forms": {"A": {"energy, eV": 0.0, "form": "The guest lies off the sites, 1.72 Å from the nearest."}}, "hops": [{"from": "A", "to": "A", "in which": "the guest moves 2.44 Å", "top, eV": 0.97}]}, "run_times": ["r²SCAN relaxation of the perfect supercell, in our DFT code (128 atoms): 153 s on 16 vCPUs (Intel Xeon).", "r²SCAN single points at the full cutoff, on the fine mesh with a search for lower electronic states, and on the coarse mesh, in our DFT code, 3 runs (128 to 129 atoms): 39 to 43 s each on one H100.", "single points in PBEsol, RPBE, optB86b-vdW, in our DFT code, 2 runs (128 to 129 atoms): 14 to 53 s each on one H100.", "relaxations of a reference crystal or molecule in each functional, in our DFT code, 8 runs (1 to 8 atoms): 6 to 33 s each on 8 vCPUs (AMD EPYC).", "a search for forms and paths with the learned potential PET-MAD-S 1.6, which only proposes structures (129 atoms): 1,041 s on 8 vCPUs (AMD EPYC).", "a stretch of the search for the lowest path, which is many r²SCAN relaxations and elastic bands, in our DFT code (129 atoms): 307 s on one H100."]}